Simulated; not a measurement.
{"formula": "Ag3CuS2", "space_group": "I4_1/amd", "property": "a calculation that gave no result", "of": "the paramagnet's gap, local moments and mass enhancement, from its d electrons' repulsion", "method": {"name": "DFT+DMFT, starting from the crystal as relaxed in r²SCAN", "program": "Quantum ESPRESSO 7.5", "settings": {"double_counting": "fixed", "kelvin": 600, "anion_u": true}, "in_general": "Dynamical mean-field theory solves open d shells' density–density repulsion by quantum Monte Carlo, without magnetic order, spin–orbit coupling or correlations between atoms. It starts from DFT, with a fixed U lowering anions' p levels. U is from linear response (±0.5 eV), and J 70% of the atom's. Gaps are mostly within 1 eV of measurement (Fe₂O₃'s is nearly doubled), γ within about threefold. Some Mott insulators stay metallic. Its bands are r²SCAN's, or PBEsol's if that loop fails, lets a d count run away or loses a high spin. In our tests its gaps on r²SCAN's and PBEsol's bands differed by up to about 0.8 eV, either way. On r²SCAN's its γ was lower in 9 of 10 metals, typically by 15%, and so further below measurement in 8. On r²SCAN's bands over a third of the high-spin oxides of Mn, Fe and Co didn't settle, and so got no values. On PBEsol's, the fluoride MnF₂'s gap is 2 to 4 eV too narrow. Quantum ESPRESSO gives the bands and U. TRIQS gives the orbitals and lattice sums, and w2dynamics the Monte Carlo, which TRIQS repeats. Our own scripts run the loop, fit the self-energy, and derive gaps, masses and γ."}, "notes": ["Its times may leave out other runs that it had begun."], "structure": {"origin_choice": 2, "cell": {"a": 8.537, "c": 12.064}, "sites": [["Ag", "8c", 0, 0, 0], ["Ag", "16g", 0.3153, 0.5653, 0.875], ["Cu", "8e", 0, 0.25, 0.2245], ["S", "16h", 0, -0.0023, 0.2131]], "relaxed_in": "r²SCAN", "starting_structure": "a measured one from the Crystallography Open Database"}, "notes_on_the_results": {"notes": ["In PBEsol without spin, the d shells of Ag1, Ag2 and Cu have under 0.25 states in the nearest 1.5 eV of the filled bands or of the empty ones. That is this method's cut-off, so it finds no open shell to correlate."]}, "run_times": {"this_calculation": ["Quantum ESPRESSO, PBEsol ground state with its orbital projections (24 atoms): 41 s on 16 vCPUs (Intel Xeon)."]}}